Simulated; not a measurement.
{"formula": "Ba2GaGeN", "space_group": "P2_1/m", "property": "point defect", "of": {"defect": "Ge on N's site"}, "method": {"name": "HSE06 supercell at one k-point, with the atoms held where r²SCAN+rVV10 left them after a search in PBEsol, and corrected for its size", "program": "VASP 6.6.1, with our DFT code for the band gap and the permittivities, and pydefect 0.10.1 for the correction", "known_error": "This sort of defect wasn't checked systematically, but donors' levels deeper than 0.1 eV were 0.3 eV from measured ones on average, and anion vacancies' 0.5 eV; those tests had no host whose gap r²SCAN closes."}, "notes": ["Only the nearest neighbours are listed, so longer bonds may be left out."], "caution": "Some of these results are doubtful; see the notes after them.", "structure": {"cell": {"a": 7.246, "b": 4.184, "c": 9.265, "beta": 108.86}, "sites": [["Ba", "2e", 0.1887, 0.25, 0.3819], ["Ba", "2e", 0.2033, 0.25, 0.9609], ["Ga", "2e", 0.5398, 0.25, 0.754], ["Ge", "2e", 0.6575, 0.25, 0.297], ["N", "2e", 0.8146, 0.25, 0.8281]], "relaxed_in": "r²SCAN+rVV10", "starting_structure": "a measured one from the Crystallography Open Database"}, "values": {"host_band_gap_eV": 0.38, "stable_charges": [1, 0, -1], "transition_levels": [{"charges": "+1/0", "above_valence_band_eV": 0.14, "below_conduction_band_eV": 0.24}, {"charges": "0/-1", "above_valence_band_eV": 0.32, "below_conduction_band_eV": 0.06}]}, "ground_state": {"method": "r²SCAN+rVV10", "program": "our DFT code", "energy_above_hull_meV_per_atom": 0, "magnetic_order": "none"}, "notes_on_the_results": {"notes": ["Charges from +3 to −1 were calculated, in a supercell of 50 atoms whose images lie 10.6 Å apart. There, at one mean-value k-point, away from Γ, VASP relaxed 17 defect structures with PBEsol, and then, with r²SCAN+rVV10, the best at each charge that the defect held. A relaxation stops, often at its first step in the second functional, once it is predicted to gain under 4 meV more in the first or 8 meV in the second, and that gain is counted. One that runs out of steps may have up to 50 meV left. The size correction (after Kumagai and Oba) uses a static permittivity of 16 to 39 by axis, from our DFT code's perturbation theory with r²SCAN. That functional gives this crystal a direct gap of only 0.51 eV, so the permittivity is a rough one, from a coarse k-mesh that avoids the points of high symmetry.", "VASP then ran HSE06 on four of the defect's structures and on the perfect cell, with the atoms held. Those are the states that were stable in r²SCAN or might become so, and the hybrid hasn't tested any other charge. The valence-band top is the perfect cell's highest level, moved by r²SCAN's step from its k-point to the true top, and the gap of 0.4 eV is HSE06's by our DFT code.", "As the Fermi level rises through the gap, the defect's charge goes from +1 to 0, then −1. (+1/0) lies 0.14 eV above the valence-band top and 0.24 eV below the conduction-band bottom. (0/−1) lies 0.32 eV above the valence-band top and 0.06 eV below the conduction-band bottom.", "Counting from the valence-band top, the study from r²SCAN+rVV10's energies, in the same gap, has (+1/0) at 0.05 eV; (0/−1) at 0.31 eV.", "At a charge of −1, it has 1 Ga at 2.33 Å and 5 Ba at 2.92 to 3.12 Å, where N had 1 Ga at 1.89 Å and 5 Ba at 2.68 to 2.89 Å. At a charge of 0, with one unpaired electron and 51% of the atoms' spin on one Ge, it has 1 Ga at 2.32 Å and 5 Ba at 2.98 to 3.12 Å, where N had 1 Ga at 1.89 Å and 5 Ba at 2.68 to 2.89 Å. At a charge of +1, it has 1 Ga at 2.28 Å and 3 Ba at 3.08 to 3.27 Å, where N had 1 Ga at 1.89 Å and 3 Ba at 2.68 to 2.89 Å, and lies 0.6 Å off the site, and one Ga atom has moved 0.9 Å away from the defect's site.", "Not every starting structure settled in the search for a distortion that traps a hole at a charge of −1, so a lower state at a charge of 0 may have been missed.", "The charge 0 is stable by only 0.09 eV, which is within this method's error, so it may not be stable at all. The level (0/−1) lies so near the conduction-band bottom that the charge −1 may not be stable.", "In r²SCAN+rVV10 the crystal's bands meet or nearly do, so its step to the valence-band top is rough.", "The remaining notes are on the crystal's structure and ground state.", "In r²SCAN+rVV10, a gap as narrow as this crystal's is often half the real one, or less."]}, "run_times": {"this_property": ["Our DFT code, r²SCAN single point, 2 runs (10 atoms): 8 s (36 k-points) and 14 s (144 k-points) on 4 vCPUs (AMD EPYC).", "Our DFT code, r²SCAN single point with band energies (10 atoms, 96 k-points, bands at 160 k-points): 14 s on 16 vCPUs (AMD EPYC).", "Our DFT code, r²SCAN single point with band energies, 2 runs (10 atoms, 96 k-points): 13 s (bands at 15 k-points) and 14 s (bands at 22 k-points) on 4 vCPUs (AMD EPYC).", "Our DFT code, HSE06 single point with band energies, 4 runs (10 atoms, 70 k-points): from 3.0 min (bands at 2 k-points) to 6.0 min (bands at 14 k-points) on 16 vCPUs (AMD EPYC), summing to 18 min.", "Our DFT code, r²SCAN single point with band energies (10 atoms, 72 k-points, bands at 4 k-points): 13 s on 4 vCPUs (AMD EPYC).", "Our DFT code, r²SCAN DFPT permittivity and Born charges with their ground state (10 atoms, 36 k-points): 2.1 min on 16 vCPUs (AMD EPYC).", "Our DFT code, r²SCAN DFPT Γ-point phonons with their ground state (10 atoms, 36 k-points): 7.4 min on 16 vCPUs (AMD EPYC).", "pydefect, finite-size charge corrections, 22 runs: 2 to 3 s each on 4 vCPUs, summing to 56 s.", "Its runs, timed or not, include those on the perfect crystal, and the semilocal search for the defect's structures."]}}